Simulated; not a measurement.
{"material": "amorphous SiO₂/largely crystalline HfO₂ with an oxide layer of 75% Rb and 25% Ge", "family": "dipole layers between amorphous silica and largely crystalline hafnia", "design": {"dopant": "Rb", "codopant": "Ge", "share": 25}, "added_cations_1e14_per_cm2": {"Ge": 1.81, "Rb": 5.44}, "method": "Learned potentials made this structure. NEP89 quenched the two films, and PET-MAD relaxed them, and then, with every mass set to 25 u, melted the middle of the stack at 5000 K, held it at 3200 K for 4.5 ps, cooled it to 1400 K in 9 ps and then to 100 K, and relaxed it. r²SCAN at 500 eV (PAW, Γ point, dipole correction) then relaxed it for up to 12 steps, towards 0.12 eV/Å. Atoms tagged 0 stayed where the potentials put them, and those tagged 2 moved as one body. The undoped stacks' and crystalline oxides' values were calculated beforehand in the DFT code, with the same PAW files. A threshold shift is the vacuum step of a blank, which is the same stack with a layer of HfO₂, less this stack's.", "check_against_measurements": "This method missed its check: for six elements, differences between mean shifts were 0.32 V off, where 0.25 was allowed and predicting no change gives 0.44. That supports a large change's direction, and not its size. The other quantities are unchecked. No measured shift was compared for Ge. No measured shift was compared for Rb.", "limits": "There is no silicon channel, gate metal or fixed charge, and the layer was put at the interface by hand. The potentials have no explicit long-range electrostatics. PET-MAD's energies favour large dipoles more than r²SCAN's do, so it probably exaggerates differences between layers. The slab's free faces can set its gap. The melt's height is fixed by an assumed volume for each oxide, which the added thickness mostly repeats.", "note": "This is one small glass. Its step scatters from glass to glass by 0.6 to 1.2 V, depending on the layer, so only the mean of many is a prediction. A state's shares are as the DFT code divides it among the atoms, and another division would give other shares.", "zero_of_the_shifts": "The blank only adds HfO₂ to HfO₂, which should shift nothing, yet its vacuum step lies 0.26 ± 0.05 V from that of the stack with no layer, for an unknown cause. So the zero of these shifts is unsure by about that much, and those from the blank were mostly more negative than the measured ones.", "threshold_shift_of_all_cells_V": {"mean": -1.638, "standard_error": 0.102, "cells": 123, "mean_from_the_stack_with_no_layer": -1.373}, "r2SCAN": {"vacuum_step_hafnia_less_silica_eV": -0.084, "slab_gap_eV": 4.211, "highest_filled_state_shares": {"O": 0.95, "Si": 0.0, "Hf": 0.01, "Rb": 0.02, "Ge": 0.02}, "lowest_empty_state_shares": {"O": 0.62, "Si": 0.15, "Hf": 0.08, "Rb": 0.13, "Ge": 0.02}, "threshold_shift_V": -1.756, "largest_force_left_eV_per_angstrom": 0.129, "dopants": {"Ge": {"effective_coordination_number": 3.89, "oxygen_bond_angstrom": 1.764, "share_of_its_oxygens_on_Si": 0.12, "share_of_its_oxygens_on_Hf": 0.75}, "Rb": {"effective_coordination_number": 5.35, "oxygen_bond_angstrom": 2.89, "share_of_its_oxygens_on_Si": 0.5, "share_of_its_oxygens_on_Hf": 0.45}}, "Si_O_Si_bridges": 46, "oxygens_on_one_Si": 4, "O_O_bonds": 0}, "structure_from_the_learned_potentials": {"cell_angstrom": [10.5, 10.5, 30.0], "elements": "O Si O Si O O Si Si O Si O Si O O O O Si O O O O Si Si O O O Si O O O O O Si O O O O Si O O O O Si O O Si Si Si O O O Si O O Si O O O O O O Si Si O O O O O Si Si Si Si O Hf O O Hf O O O Hf Hf O O O Hf O Hf O Hf O O Hf O O O O Hf O O O O O Hf Hf O O Hf Hf O O Hf Hf O Hf O O Hf O O O O O O O O Hf O Hf O Hf O O O O O O Hf O O O Hf Hf Hf O Rb Ge Rb O O Rb O O Rb O Rb Ge Rb O", "tags": "001110000111110001010111100110010101011101101011111100110110000000000011112222222112121111212222121111112121222222222121111222211122121211112111111111111111111", "positions_angstrom": [[10.264, 2.8, 5.752], [2.263, 7.018, 7.296], [4.637, 10.155, 17.069], [7.107, 0.688, 14.018], [4.301, 8.772, 13.168], [3.798, 2.827, 8.541], [10.419, 5.594, 7.792], [8.931, 3.667, 6.261], [3.517, 6.931, 6.293], [4.812, 7.499, 12.283], [5.622, 2.017, 10.096], [4.254, 2.849, 10.049], [7.54, 5.164, 12.716], [2.317, 5.646, 11.287], [2.628, 7.058, 8.877], [5.298, 7.05, 8.117], [6.586, 6.3, 8.709], [0.646, 0.04, 14.178], [7.691, 7.498, 8.774], [8.794, 6.755, 11.013], [1.378, 5.684, 7.113], [0.493, 0.584, 12.727], [4.473, 10.328, 12.673], [9.019, 2.503, 10.291], [1.232, 10.35, 11.43], [4.754, 1.205, 6.6], [3.985, 2.627, 6.937], [7.432, 0.379, 10.602], [1.05, 2.169, 12.652], [5.816, 10.239, 8.57], [1.142, 0.468, 6.382], [4.871, 10.25, 11.097], [9.658, 3.0, 8.822], [4.004, 7.583, 10.892], [2.437, 2.69, 6.388], [4.369, 6.019, 12.91], [10.167, 6.987, 8.568], [7.322, 6.193, 11.576], [4.463, 4.272, 10.792], [5.564, 0.543, 13.557], [7.506, 3.908, 5.474], [1.288, 7.972, 10.809], [5.926, 0.419, 10.048], [3.308, 9.922, 7.692], [9.535, 0.596, 12.058], [5.055, 7.336, 6.53], [0.671, 9.397, 10.262], [9.063, 7.58, 9.624], [6.533, 5.726, 10.21], [7.6, 1.884, 12.863], [9.583, 9.035, 10.111], [3.594, 4.901, 12.003], [1.452, 8.335, 6.788], [1.031, 9.946, 8.788], [2.546, 7.056, 10.453], [3.008, 2.157, 10.811], [5.306, 8.948, 6.306], [3.16, 3.646, 12.969], [6.41, 7.499, 12.115], [5.923, 6.235, 5.664], [10.247, 4.506, 8.974], [1.723, 9.815, 7.367], [6.281, 4.722, 6.236], [6.855, 5.044, 7.725], [4.933, 3.802, 6.308], [8.547, 2.899, 7.643], [9.44, 5.187, 6.57], [0.447, 2.175, 8.237], [0.943, 2.064, 6.667], [4.836, 10.209, 7.265], [2.63, 2.195, 12.366], [8.356, 1.436, 11.424], [5.908, 8.518, 18.968], [0.674, 9.405, 19.344], [0.678, 6.488, 24.462], [0.673, 8.929, 24.524], [9.427, 2.541, 24.101], [2.424, 6.537, 22.504], [4.173, 6.486, 24.461], [2.425, 1.289, 22.52], [2.424, 7.783, 24.093], [4.159, 4.205, 19.322], [6.778, 1.322, 15.586], [9.424, 9.262, 22.71], [9.526, 5.611, 18.651], [5.926, 2.541, 24.101], [7.608, 2.72, 20.66], [5.962, 1.62, 20.376], [7.604, 9.528, 17.052], [2.393, 6.791, 20.374], [5.921, 6.541, 22.503], [4.26, 0.15, 20.618], [0.677, 5.124, 22.985], [2.424, 4.007, 22.704], [7.675, 8.93, 24.526], [0.675, 3.686, 24.52], [7.904, 4.329, 17.035], [9.424, 7.785, 24.094], [7.662, 0.159, 20.854], [5.811, 5.586, 18.899], [6.556, 0.676, 18.639], [2.478, 5.434, 18.892], [0.379, 4.062, 17.0], [9.445, 6.787, 20.349], [4.175, 10.376, 23.002], [0.729, 0.145, 20.922], [9.427, 6.537, 22.507], [0.768, 4.096, 19.05], [7.676, 10.377, 23.004], [5.926, 4.012, 22.706], [7.676, 1.244, 24.478], [2.425, 2.539, 24.102], [0.675, 10.376, 23.002], [9.428, 4.007, 22.702], [7.678, 5.124, 22.983], [0.678, 1.242, 24.478], [4.173, 8.928, 24.522], [9.404, 1.641, 20.42], [4.176, 1.242, 24.477], [7.748, 5.409, 20.753], [4.142, 5.42, 20.908], [9.565, 0.271, 18.942], [2.289, 0.22, 18.816], [5.926, 9.266, 22.714], [7.678, 3.686, 24.516], [5.925, 1.293, 22.52], [5.924, 7.784, 24.093], [4.097, 7.92, 20.554], [7.829, 9.427, 19.146], [2.33, 8.226, 18.78], [4.174, 5.123, 22.985], [2.424, 9.262, 22.711], [7.728, 7.914, 20.588], [9.426, 1.288, 22.521], [0.626, 5.373, 20.77], [7.673, 6.489, 24.456], [7.919, 9.877, 14.13], [2.451, 1.558, 20.35], [0.742, 2.643, 20.557], [0.682, 7.925, 20.738], [4.174, 3.684, 24.518], [7.566, 4.167, 19.085], [4.02, 9.37, 19.017], [5.914, 6.94, 20.371], [9.371, 3.081, 18.991], [9.855, 8.165, 13.713], [9.48, 5.134, 16.834], [2.56, 1.249, 16.087], [3.232, 0.839, 13.02], [2.542, 2.946, 18.766], [9.516, 1.441, 16.422], [9.528, 8.267, 18.851], [9.468, 6.207, 15.527], [6.938, 7.465, 15.536], [5.82, 3.085, 18.83], [10.186, 4.674, 12.78], [6.304, 0.179, 16.934], [6.312, 3.986, 14.744], [4.176, 2.699, 20.72]]}, "structure_after_r2SCAN": {"cell_angstrom": [10.5, 10.5, 30.0], "elements": "O Si O Si O O Si Si O Si O Si O O O O Si O O O O Si Si O O O Si O O O O O Si O O O O Si O O O O Si O O Si Si Si O O O Si O O Si O O O O O O Si Si O O O O O Si Si Si Si O Hf O O Hf O O O Hf Hf O O O Hf O Hf O Hf O O Hf O O O O Hf O O O O O Hf Hf O O Hf Hf O O Hf Hf O Hf O O Hf O O O O O O O O Hf O Hf O Hf O O O O O O Hf O O O Hf Hf Hf O Rb Ge Rb O O Rb O O Rb O Rb Ge Rb O", "tags": "001110000111110001010111100110010101011101101011111100110110000000000011112222222112121111212222121111112121222222222121111222211122121211112111111111111111111", "positions_angstrom": [[10.264, 2.8, 5.752], [2.263, 7.018, 7.296], [5.66, 9.736, 16.598], [7.25, 0.609, 13.778], [4.424, 8.856, 13.191], [3.798, 2.827, 8.541], [10.419, 5.594, 7.792], [8.931, 3.667, 6.261], [3.517, 6.931, 6.293], [4.848, 7.574, 12.276], [5.72, 2.058, 10.017], [4.336, 2.871, 10.028], [7.566, 5.241, 12.76], [2.379, 5.655, 11.262], [2.628, 7.058, 8.877], [5.298, 7.05, 8.117], [6.586, 6.3, 8.709], [0.787, -0.022, 14.045], [7.691, 7.498, 8.774], [8.814, 6.744, 10.995], [1.378, 5.684, 7.113], [0.627, 0.565, 12.62], [4.616, 10.411, 12.727], [9.084, 2.525, 10.275], [1.36, 10.334, 11.337], [4.754, 1.205, 6.6], [3.985, 2.627, 6.937], [7.571, 0.375, 10.408], [1.137, 2.159, 12.565], [5.816, 10.239, 8.57], [1.142, 0.468, 6.382], [5.066, 10.337, 11.168], [9.658, 3.0, 8.822], [3.964, 7.703, 10.924], [2.437, 2.69, 6.388], [4.416, 6.08, 12.868], [10.167, 6.987, 8.568], [7.338, 6.217, 11.57], [4.516, 4.298, 10.763], [5.616, 0.736, 13.666], [7.506, 3.908, 5.474], [1.247, 7.93, 10.795], [6.022, 0.458, 10.012], [3.308, 9.922, 7.692], [9.659, 0.564, 11.954], [5.055, 7.336, 6.53], [0.682, 9.371, 10.245], [9.065, 7.583, 9.622], [6.58, 5.693, 10.197], [7.675, 1.827, 12.669], [9.592, 9.036, 10.09], [3.665, 4.936, 11.989], [1.452, 8.335, 6.788], [1.031, 9.946, 8.788], [2.558, 7.079, 10.46], [3.138, 2.139, 10.812], [5.306, 8.948, 6.306], [3.233, 3.676, 12.94], [6.422, 7.537, 11.988], [5.923, 6.235, 5.664], [10.247, 4.506, 8.974], [1.723, 9.815, 7.367], [6.281, 4.722, 6.236], [6.855, 5.044, 7.725], [4.933, 3.802, 6.308], [8.547, 2.899, 7.643], [9.44, 5.187, 6.57], [0.447, 2.175, 8.237], [0.943, 2.064, 6.667], [4.836, 10.209, 7.265], [2.726, 2.223, 12.354], [8.472, 1.377, 11.301], [7.07, 8.256, 18.46], [1.821, 9.221, 18.851], [1.846, 6.32, 23.96], [1.841, 8.762, 24.021], [10.596, 2.374, 23.598], [3.592, 6.369, 22.001], [5.342, 6.319, 23.958], [3.593, 1.122, 22.017], [3.592, 7.615, 23.59], [5.322, 4.008, 18.837], [7.486, 1.194, 15.323], [10.592, 9.094, 22.208], [10.613, 5.439, 18.163], [7.095, 2.374, 23.599], [8.762, 2.531, 20.149], [7.103, 1.432, 19.891], [8.71, 9.34, 16.537], [3.548, 6.611, 19.875], [7.09, 6.373, 22.0], [5.409, -0.028, 20.171], [1.845, 4.957, 22.483], [3.593, 3.84, 22.201], [8.844, 8.762, 24.023], [1.843, 3.519, 24.017], [9.016, 4.107, 16.553], [10.593, 7.618, 23.591], [8.83, -0.012, 20.339], [6.968, 5.399, 18.36], [7.525, 0.376, 18.182], [3.655, 5.251, 18.39], [1.519, 3.941, 16.514], [10.596, 6.626, 19.858], [5.343, 10.208, 22.499], [1.868, -0.015, 20.414], [10.596, 6.37, 22.004], [1.934, 3.927, 18.555], [8.844, 10.21, 22.501], [7.095, 3.844, 22.204], [8.844, 1.077, 23.976], [3.594, 2.372, 23.599], [1.843, 10.209, 22.5], [10.597, 3.84, 22.199], [8.846, 4.956, 22.48], [1.846, 1.075, 23.976], [5.341, 8.76, 24.019], [10.575, 1.457, 19.926], [5.344, 1.074, 23.974], [8.884, 5.244, 20.256], [5.329, 5.245, 20.397], [10.703, 0.098, 18.432], [3.459, 0.022, 18.369], [7.094, 9.098, 22.211], [8.847, 3.519, 24.014], [7.094, 1.126, 22.017], [7.092, 7.616, 23.59], [5.261, 7.729, 20.082], [8.974, 9.242, 18.663], [3.481, 8.029, 18.306], [5.343, 4.956, 22.482], [3.592, 9.095, 22.208], [8.885, 7.75, 20.102], [10.594, 1.121, 22.018], [1.786, 5.211, 20.246], [8.841, 6.322, 23.954], [7.732, 9.643, 13.659], [3.61, 1.381, 19.876], [1.913, 2.481, 20.054], [1.833, 7.76, 20.245], [5.342, 3.517, 24.015], [8.729, 3.975, 18.618], [5.166, 9.165, 18.582], [7.08, 6.733, 19.878], [10.54, 2.91, 18.512], [9.965, 8.196, 13.656], [10.578, 4.958, 16.361], [3.481, 1.123, 15.88], [3.317, 0.865, 13.009], [3.705, 2.758, 18.258], [10.27, 1.479, 16.043], [10.675, 8.087, 18.35], [10.439, 6.029, 15.069], [7.548, 6.97, 15.781], [6.977, 2.884, 18.328], [10.287, 4.704, 12.578], [7.287, -0.161, 16.487], [6.737, 3.789, 14.802], [5.331, 2.528, 20.233]]}, "run_times": ["melt and quench of 2 cells with the learned potential PET-MAD, 64 runs (159 atoms): 2,054 to 6,371 s each on 4 vCPUs (AMD EPYC, Intel Xeon).", "r²SCAN relaxation, 125 runs (159 atoms): 105 to 773 s each on 16 vCPUs (AMD EPYC, Intel Xeon).", "HSE06 single point, 4 runs (159 atoms): 440 to 1,208 s each on 16 vCPUs (AMD EPYC, Intel Xeon)."]}